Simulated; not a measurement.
{"formula": "Ti2Cr4Si3C3", "space_group": "C2/c", "property": "electric field gradients and quadrupole couplings", "method": {"name": "r²SCAN", "program": "dft", "known_error": "In our tests on 74 crystals, none a known magnet or with a U, 83 quadrupole couplings lay typically 10% from the measured ones, but small ones can be far off, and in four salts with nearly degenerate d orbitals Fe's Mössbauer splittings were mostly 1.6 to 3 times too large."}, "notes": ["The gradients are for atoms at rest. Vzz is the tensor's principal value of largest size. A coupling is the size of eQVzz/h, for the isotope's tabulated quadrupole moment Q (Stone, IAEA, INDC(NDS)-0833, 2021). A site's number counts its element's sites in the structure's order.", "The gradients are those of the magnetic state, whose order, uneven filling of the orbitals or slight distortion can give a site a gradient or an asymmetry that the structure's symmetry forbids. Where it makes a site's atoms differ, the largest is given. An NQR line leaves out the hyperfine field of that order, which would split it.", "The remaining notes are on the crystal's structure and ground state.", "r²SCAN puts the magnetic metals Cr, Fe and Co too low in energy beside many of their compounds, so one that has been made can seem unstable, most of all where that element is among its competing phases.", "r²SCAN can give a metal moments that are too large, or that the real one lacks, and can choose the wrong order."], "values": {"sites": {"Ti": {"Vzz_1e21_V_per_m2": -1.32, "asymmetry": 0.51, "Vzz_axis": "at 58° to its shortest bond (to C)", "isotope": "49Ti", "quadrupole_coupling_size_MHz": 7.91, "highest_NQR_line_MHz": 1.65}, "Cr1": {"Vzz_1e21_V_per_m2": -2.5, "asymmetry": 0.45, "isotope": "53Cr", "quadrupole_coupling_size_MHz": 9.07, "highest_NQR_line_MHz": 4.68}, "Cr2": {"Vzz_1e21_V_per_m2": -2.53, "asymmetry": 0.4, "isotope": "53Cr", "quadrupole_coupling_size_MHz": 9.16, "highest_NQR_line_MHz": 4.7}, "Si1": {"Vzz_1e21_V_per_m2": -6.19, "asymmetry": 0.16}, "Si2": {"Vzz_1e21_V_per_m2": -6.15, "asymmetry": 0.13}, "C1": {"Vzz_1e21_V_per_m2": 0.54, "asymmetry": 0.39}, "C2": {"Vzz_1e21_V_per_m2": 0.5, "asymmetry": 0.65}}}, "structure": {"cell": {"a": 8.731, "b": 5.042, "c": 12.539, "beta": 103.56}, "sites": [["Ti", "8f", 0.0462, 0.0822, 0.8925], ["Cr", "8f", 0.1114, 0.413, 0.0843], ["Cr", "8f", 0.2236, 0.4176, 0.4156], ["Si", "4e", 0, 0.4918, 0.25], ["Si", "8f", 0.2108, 0.1259, 0.2496], ["C", "4c", 0.25, 0.25, 0], ["C", "8f", 0.0832, 0.2495, 0.5]], "relaxed_in": "r²SCAN", "starting_structure": "a calculated one from the Open Quantum Materials Database"}, "ground_state": {"method": "r²SCAN", "program": "dft", "energy_above_hull_meV_per_atom": 86, "magnetic_order": "antiferromagnetic"}, "notes_on_the_results": {"notes": ["At Cr1, Cr2, Si1, Si2, C1 and C2, a coarser mesh of k-points may change the gradient by up to a quarter, or by 0.04 × 10²¹ V/m² where it is small."]}, "run_times": {"this_property": ["r²SCAN single point with electric field gradients, 2 runs (24 atoms, spin-polarised): 2.3 min (336 k-points) and 4.3 min (720 k-points) on 16 vCPUs (AMD EPYC)."]}}